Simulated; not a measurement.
{"formula": "FeF4", "space_group": "P2_1/c", "property": "refractive index and optical absorption", "method": {"name": "r²SCAN+U+rVV10 by independent particles, moved to HSE06's gap, without excitons, local fields, phonons or spin–orbit coupling", "program": "dft", "known_error": "We have no test on magnets, and in our tests on 54 other crystals with direct gaps over 1.2 eV, it missed the refractive index measured below the gap by 3% on average."}, "notes": ["In a magnet one shift for all transitions is crude, and those within an ion's own shell, which colour many such crystals, are missing. Local fields would lower the index and the absorption most for light polarised perpendicular to its layers. In our tests on four layered semiconductors, that index less the one within the layers was 0.2 to 0.6 too high, so a large birefringence may be half the real one, and a small one many times too small or of the wrong sign.", "The onsets share the error of HSE06's gap. In our tests on 44 magnetic insulators of 3d metals, HSE06 missed the measured gap, mostly an edge of absorption, by 0.7 eV on average, and was usually too wide.", "The remaining notes are on the crystal's structure and ground state.", "In our tests on five chlorides and bromides, the gap in r²SCAN with a U was up to 1.5 eV too narrow. We have tested no fluoride, whose gap may be several eV too narrow.", "r²SCAN+U+rVV10 can choose the wrong magnetic order, or give one to a crystal that really has none."], "structure": {"cell": {"a": 5.21, "b": 4.844, "c": 5.301, "beta": 117.88}, "sites": [["Fe", "2a", 0, 0, 0], ["F", "4e", 0.125, 0.1912, 0.3479], ["F", "4e", 0.3374, 0.644, 0.6275]], "relaxed_in": "r²SCAN+U+rVV10 (U = 2.5 eV on Fe)", "starting_structure": "a calculated one from the Open Quantum Materials Database"}, "values": {"refractive_index_at_long_wavelengths": 1.85, "electronic_permittivity": 3.43, "refractive_index_at_589_nm": 1.94, "refractive_index_at_589_nm_by_polarisation": {"at 5° from c": 1.8, "along b": 1.86, "nearly perpendicular to the bc plane": 2.13}, "birefringence_at_long_wavelengths": 0.296, "birefringence_at_589_nm": 0.333, "abbe_number": 13, "onset_of_direct_absorption_at_1_per_μm_eV": 3.44, "onset_above_band_gap_eV": 0.27, "onset_of_direct_absorption_at_10_per_μm_eV": 3.93, "direct_absorption_at_589_nm_per_μm": 0, "efficiency_of_an_ideal_solar_cell_0.5_μm_thick_by_direct_absorption_percent": 1.2}, "ground_state": {"method": "r²SCAN+U+rVV10", "program": "dft", "energy_above_hull_meV_per_atom": 27, "magnetic_order": "antiferromagnetic"}, "notes_on_the_results": {"notes": ["Every transition is moved up by 1.49 eV, which makes the least direct gap 3.35 eV, as in HSE06. The band gap in HSE06 is 3.17 eV, and without phonons nothing is absorbed between the two.", "The transition across r²SCAN+U+rVV10's least direct gap is forbidden or nearly so: its Kane energy 2|p|²/m is under 0.01 eV. The first transition at that point whose mean Kane energy is 1 eV or more lies 2.24 eV higher.", "The polarisations' onsets lie close together: their spread, from where one reaches 1 per μm to where all do, is 0.06 eV.", "Up to 10 eV, the mean ε₂, smoothed, has 6 peaks, of which the lowest in energy and the most prominent are 3.7 at 4.3 eV, 6.4 at 5.6 eV, 3.3 at 7.2 eV and 2.1 at 8.1 eV.", "Sunlight (AM1.5G) offers 1.1 mA/cm² above the band gap of 3.17 eV, of which a film 500 nm thick on a mirror, with no reflection at its front, absorbs 0.5 by direct transitions. With only the radiative loss of a perfect absorber with that gap, a film's efficiency would be 1.2%."]}, "run_times": {"this_property": ["HSE06 single point with band energies (20 atoms, 32 k-points, bands at 5 k-points, spin-polarised): 50 s on 16 vCPUs (AMD EPYC).", "r²SCAN+U+rVV10 single point with independent-particle optics, 2 runs (20 atoms, 168 k-points, spin-polarised): 52 s (1 k-point for the optics, 48 empty bands) and 9.4 min (75 empty bands) on 16 vCPUs (AMD EPYC).", "Together these used 3.0 vCPU-hours."]}}